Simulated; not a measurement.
{"formula": "Ga2SnGeS6", "space_group": "Fdd2", "property": "relaxed structure and ground state", "method": {"name": "LAK", "program": "VASP 6.6.1", "in_general": "The crystal is relaxed with density functional theory in VASP, a plane-wave PAW code, using LAK, a meta-GGA functional, with spin. DFT starts from a learned potential's guess (PET-MAD or PET-OMat) where that lies near the starting structure, and from the starting structure too where the guess goes far. A few collinear magnetic orders are tried wherever a moment survives, and the relaxation keeps the starting symmetry unless such an order lowers it. All this is at 0 K, for perfectly ordered crystals, without zero-point energy, spin–orbit coupling, a Hubbard U or long-range dispersion forces. VASP gives the energies, forces and stresses, and our own optimiser moves the atoms and the cell, with the stress corrected for the finite cutoff."}, "values": {"volume_Å3_per_atom": 25.31, "density_g_per_cm3": 3.43, "formation_energy_eV_per_atom": -0.627, "band_gap_eV": 1.66, "least_direct_gap_eV": 1.66, "magnetic_order": "none"}, "structure": {"cell": {"a": 7.338, "b": 46.633, "c": 11.836}, "sites": [["Ga", "16b", 0.0003, 0.1851, 0], ["Ga", "16b", 0.0178, 0.1324, 0.2322], ["Sn", "16b", 0.0573, 0.3262, 0.1028], ["Ge", "8a", 0, 0, 0.3149], ["Ge", "8a", 0, 0, 0.8076], ["S", "16b", -0.0023, 0.0388, 0.2075], ["S", "16b", 0.0176, 0.3695, 0.9246], ["S", "16b", -0.0174, 0.1453, 0.8966], ["S", "16b", 0.006, 0.2535, 0.1781], ["S", "16b", 0.0112, 0.0388, 0.6943], ["S", "16b", 0.0889, 0.1786, 0.1835]], "relaxed_in": "LAK", "starting_structure": "a calculated one from the Materials Project", "before_relaxation": {"space_group": "Fdd2", "cell": {"a": 7.259, "b": 45.747, "c": 12.06}, "sites": [["Ga", "16b", 0.0099, 0.183, 0], ["Ga", "16b", 0.0344, 0.1339, 0.2278], ["Sn", "16b", 0.0325, 0.3236, 0.0823], ["Ge", "8a", 0, 0, 0.3041], ["Ge", "8a", 0, 0, 0.7956], ["S", "16b", 0.0023, 0.0402, 0.2004], ["S", "16b", 0.0024, 0.3684, 0.9187], ["S", "16b", 0.0046, 0.1435, 0.8942], ["S", "16b", 0.0065, 0.2548, 0.1655], ["S", "16b", 0.0135, 0.0392, 0.6837], ["S", "16b", 0.0911, 0.1813, 0.1804]]}}, "notes_on_the_results": {"notes": ["Relaxed Ga₂SnGeS₆: space group Fdd2, 40 atoms in the primitive cell, 25.31 Å³ per atom, 3.43 g/cm³", "Neighbours: Ga1 and Ga2 have 4 S at 2.23 to 2.36 Å [GaS₄ tetrahedron, angles 96 to 121°]. Sn has 4 S (3 at 2.78 to 2.93 and 1 at 3.32 Å) [SnS₄, all to one side, with angles of 70 to 140°; 1 more S at 3.42 Å]. Ge1 and Ge2 have 4 S at 2.21 to 2.31 Å [GeS₄ tetrahedron, angles 103 to 117°]. S1 has 1 Ge at 2.21 Å, 1 Ga at 2.27 Å (Ge–S–Ga 108°) and 1 Sn at 3.32 Å. S2 and S6 have 2 Ga at 2.28 to 2.29 Å (102 to 107° apart) and 1 Sn at 2.78 to 2.93 Å. S3 has 2 Ga at 2.23 and 2.28 Å (106° apart). S4 has 2 Ge at 2.29 and 2.31 Å (106° apart). S5 has 1 Ge at 2.26 Å, 1 Ga at 2.36 Å (Ge–S–Ga 103°) and 1 Sn at 2.88 Å. The shortest Ga–Sn distance is 3.51 Å, Ga–Ga 3.55 Å, Ga–Ge 3.60 Å, Ge–Ge 3.67 Å and Sn–Ge 3.86 Å.", "DFT ends in this structure both from the starting structure and from a learned potential's guess.", "Formation energy: −0.627 eV per atom, from α-Ga (space group Cmce), grey Sn (space group Fd-3m), Ge (space group Fd-3m) and orthorhombic S₈ (space group Fddd).", "Magnetism: no moments survive from a start with parallel spins.", "Band gap (LAK): 1.66 eV, direct, at Γ."]}, "run_times": {"this_calculation": ["The learned potential PET-MAD, first guess at the structure, which DFT may not use (40 atoms): 12 s on 4 vCPUs (Intel Xeon).", "VASP, LAK single point, 3 runs (40 atoms): from 13 min to 18 min (both of those: 9 k-points, spin-polarised, light settings) on 16 vCPUs, summing to 48 min.", "The learned potential PET-OMat, finite-difference Hessian to precondition DFT's relaxation, 2 runs (40 atoms): 15 to 16 s each on 4 vCPUs (AMD EPYC).", "VASP, LAK relaxation, 2 runs (40 atoms, 9 k-points): 2.1 h (14 steps) and 2.2 h (17 steps) on 16 vCPUs.", "VASP, LAK single point with band energies (40 atoms, 12 k-points, bands at 57 k-points): 50 min on 16 vCPUs (AMD EPYC).", "Together these used 94 vCPU-hours."]}}